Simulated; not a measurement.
{"formula": "MoRh5In4", "space_group": "P4/mmm", "property": "relaxed structure and formation energy", "method": {"name": "r²SCAN", "program": "dft", "known_error": "On alloys and other crystals with few anions or none in our tests, it missed measured formation enthalpies by 0.05 eV per atom and volumes by 1.5% on average. Its competing phases and elements may have used any of our builds. Put on one zero, their energies agreed within 0.13 meV per atom in nine of ten, but about one magnetic run in fifty ended in another state."}, "notes": ["A learned potential took the relaxation's first steps, and DFT finished it. No distortion of lower symmetry was looked for, except any that an order of spins or orbitals brings, so the crystal may be unstable against one.", "The hull is built from a list of measured and predicted phases of these elements, in the same method. Most of those were relaxed by a learned potential and then loosely by DFT, which in a few left the potential's cell as it was.", "In our tests the cohesive energies of 22 transition metals missed by 0.4 eV per atom on average, and a compound carries its elements' errors in proportion.", "The states at the Fermi level are averaged over about 0.1 eV.", "A label such as Rh1 counts that element's sites, in the structure's order.", "The formation energy is relative to bcc Mo, fcc Rh and tetragonal In.", "Our list of phases has no other structure of this formula, so none was compared."], "structure": {"cell": {"a": 2.998, "c": 17.859}, "sites": [["Mo", "1a", 0, 0, 0], ["Rh", "1d", 0.5, 0.5, 0.5], ["Rh", "2h", 0.5, 0.5, 0.0964], ["Rh", "2h", 0.5, 0.5, 0.3003], ["In", "2g", 0, 0, 0.2], ["In", "2g", 0, 0, 0.4002]], "relaxed_in": "r²SCAN", "before_relaxation": {"source": "a calculated one from the Alexandria database", "space_group": "P4/mmm", "cell": {"a": 3.022, "c": 18.075}, "sites": [["Mo", "1a", 0, 0, 0], ["Rh", "1d", 0.5, 0.5, 0.5], ["Rh", "2h", 0.5, 0.5, 0.0957], ["Rh", "2h", 0.5, 0.5, 0.3004], ["In", "2g", 0, 0, 0.2003], ["In", "2g", 0, 0, 0.4004]]}}, "values": {"formation_energy_eV_per_atom": -0.385, "energy_above_hull_meV_per_atom": 66, "cohesive_energy_eV_per_atom": 4.63, "band_gap_eV": 0.0, "states_at_fermi_level_per_eV_per_atom": 0.45, "unenhanced_sommerfeld_coefficient_mJ_per_K2_per_mol_of_atoms": 1.06, "density_g_per_cm3": 11.07, "volume_Å3_per_atom": 16.05, "magnetic_order": "none", "dimensions_of_bonding": 3, "is_polar": false, "nearest_neighbours_Å": {"Mo–Rh": 2.73, "Rh–In": 2.77}, "neighbours": {"Mo": "8 Rh at 2.73 Å and 4 Mo at 3.00 Å [cuboctahedron]", "Rh1": "8 In at 2.77 Å and 4 Rh at 3.00 Å [cuboctahedron]", "Rh2": "4 Mo at 2.73 Å, 4 In at 2.81 Å and 4 Rh at 3.00 Å", "Rh3": "8 In at 2.77 Å and 4 Rh at 3.00 Å [cuboctahedron]", "In1": "8 Rh (4 at 2.77 and 4 at 2.81 Å) and 4 In at 3.00 Å [cuboctahedron]", "In2": "8 Rh at 2.77 Å and 4 In at 3.00 Å [cuboctahedron]"}, "shortest_distances_of_other_pairs_Å": {"Mo–In": 3.57}, "lowest_mixture_of_other_formulas": [{"formula": "RhIn", "space_group": "Pm-3m", "share_of_atoms": 0.8, "formation_energy_eV_per_atom": -0.515, "structure_is_from": "the Materials Project"}, {"formula": "MoRh2", "space_group": "Pnma", "share_of_atoms": 0.15, "formation_energy_eV_per_atom": -0.256, "structure_is_from": "Alexandria"}, {"formula": "Mo", "share_of_atoms": 0.05}], "energy_above_that_mixture_meV_per_atom": 66}, "notes_on_the_results": {"notes": ["No lower state came from starting with parallel or opposed spins."]}, "run_times": {"relaxation_and_ground_state": ["The learned potential PET-MAD, first guess at the structure, which DFT may not use (10 atoms): 13 s on 4 vCPUs (AMD EPYC).", "r²SCAN single point, 9 runs: from 11 s (10 atoms, 242 k-points, light settings) to 51 s (10 atoms, 196 k-points, spin-polarised, light settings) on 4 vCPUs (Intel Xeon), summing to 3.7 min.", "r²SCAN single point, 3 runs (20 atoms, spin-polarised, light settings): from 18 s (144 k-points) to 23 s (121 k-points) on 16 vCPUs (Intel Xeon), summing to 59 s.", "r²SCAN relaxation (10 atoms, 288 k-points, 5 steps): 13 s on 16 vCPUs (Intel Xeon).", "r²SCAN single point with band energies (10 atoms, 324 k-points, bands at 155 k-points): 13 s on 16 vCPUs (Intel Xeon).", "Together these used 38 vCPU-minutes."]}}